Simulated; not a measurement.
{"formula": "La2FeRu3", "space_group": "R-3m", "property": "orbital make-up of the electronic states", "method": {"name": "r²SCAN, with Löwdin's projections of the states", "program": "our DFT code", "known_error": "In our tests on 61 crystals, our DFT code and VASP agreed within 0.05 eV on a centre and 1 point on a share nine times in ten, but another choice of orbitals often changes a share by 10 to 60% of itself, and typically moves a centre by 0.1 eV, or by 0.3 for an early metal's d and 0.7 for a metal's p."}, "notes": ["Our DFT code projects the states on free atoms' orbitals, made orthogonal by Löwdin's method, and our own script averages over energy, so counts and shares are approximate.", "A shell's centre is the mean energy of the middle 80% of its filled states, over all its element's atoms, and its marks are the means around their 10% and 90% points. Its count includes its share of the bonds, so a formally empty shell has one too.", "Energies are from the Fermi level, and states are counted down to −12 eV, or −17 for La 5d. A shell may have gaps between its marks, so its centre is a mean and needn't be a level. Weight in a distant band can pull a mark far out, and the centre too.", "Densities of states are of both spins, and are converged to about 5%, except beside narrow peaks and in dips. Those at the Fermi level are averaged over about 0.1 eV, so beside a steep edge they take in its tail.", "The rest of the states lies in shells that aren't named, such as most elements' outer s, or in no orbital, as between the atoms. Most metals' empty p shells aren't projected on, so their neighbours' counts and shares take in part of that weight.", "The d shell of La is wide enough to take in part of the neighbours' states, so its weight in the filled states and at the Fermi level can be too high.", "The f shell of La is empty in the free atom, so its count is mixed in from other states, and its weight in the filled states and at the Fermi level depends much on the projection.", "The remaining notes are on the crystal's structure and ground state.", "r²SCAN puts the magnetic metals Cr, Fe and Co too low in energy beside many of their compounds, so one that has been made can seem unstable, most of all where that element is among its competing phases.", "r²SCAN can give a metal moments that are too large, or that the real one lacks, and can choose the wrong order."], "values": {"filled_shells": {"La 5d": {"electrons_per_atom": 2.4, "centre_eV": -2.31, "lower_mark_eV": -4.6, "upper_mark_eV": -0.6}, "La 4f": {"electrons_per_atom": 0.2, "centre_eV": -1.5, "lower_mark_eV": -3.3, "upper_mark_eV": -0.3}, "Fe 3d": {"electrons_per_atom": 6.5, "centre_eV": -2.94, "lower_mark_eV": -4.2, "upper_mark_eV": -0.8}, "Ru 4d": {"electrons_per_atom": 7.3, "centre_eV": -1.99, "lower_mark_eV": -3.7, "upper_mark_eV": -0.5}}, "states_at_the_fermi_level_per_eV_per_atom": 0.93, "mean_states_per_eV_per_atom_in_ranges_from_the_fermi_level": {"−1.5 to 0 eV": 1.35, "−0.3 to 0 eV": 1.08, "0 to 0.3 eV": 0.86, "0 to 1.5 eV": 0.79}, "shares_at_the_fermi_level_percent": {"Ru 4d": 63, "Fe 3d": 13, "La 5d": 13, "La 4f": 3, "the rest": 9}, "states_at_the_fermi_level_per_eV_per_atom_of_its_element": {"La 5d": 0.35, "La 4f": 0.073, "Fe 3d": 0.71, "Ru 4d": 1.16}}, "structure": {"cell": {"a": 5.58, "c": 12.442}, "sites": [["La", "6c", 0, 0, 0.3727], ["Fe", "3a", 0, 0, 0], ["Ru", "9d", 0.5, 0, 0.5]], "relaxed_in": "r²SCAN", "starting_structure": "a guess, made by putting other elements into another crystal's structure, and relaxing or resizing it with learned potentials"}, "ground_state": {"method": "r²SCAN", "program": "our DFT code", "energy_above_hull_meV_per_atom": 63, "magnetic_order": "ferromagnetic"}, "notes_on_the_results": {"notes": ["Within 1.5 eV of the Fermi level the density of states, per eV and atom and averaged over about 0.1 eV, is highest (1.69) at −0.85 eV. Within 1.5 eV of the Fermi level it is lowest (0.59) at +1.15 eV."]}, "run_times": {"this_property": ["Our DFT code, r²SCAN single point with density of states (6 atoms, 8×8×8 k-mesh, 15×15×15 k-mesh for the density of states, spin-polarised): 45 s on 16 vCPUs (AMD EPYC)."]}}